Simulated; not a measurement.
{"material": "amorphous Al₂SiO₅", "defect": "Nb in place of Al", "method": "These results are calculated by density functional theory, in the hybrid HSE06 unless a key names another functional. The film is modelled by 6 periodic cells, with no surface, which were chosen from 8 for a low energy, a wide gap and few dangling bonds. First the learned potential PET-MAD-S 1.6 quenched them from the melt at about 70 K/ps, with springs to keep hot anions from pairing. r²SCAN then aged each by keeping whichever of over 100 local disturbances lowered it, and r²SCAN+rVV10 relaxed it to zero stress. Plain r²SCAN then relaxed its atoms once more. Each site is a random Al atom of a cell. The film only relaxes about the defect, and isn't melted or annealed with it, so an impurity that was there during growth may be bonded otherwise. Our plane-wave PAW DFT code relaxed each charge at fixed volume and spin, first in r²SCAN (500 eV) from distorted starts and from the neighbouring charges' structures, and then in HSE06 (450 eV) from the best of those, at the k-point (¼, ¼, ¼), with Γ too for the band edges. Spin–orbit coupling and zero-point motion are left out. Charged cells have Kumagai and Oba's correction, and vertical levels that of Gake et al., both in our own code, with the film's dielectric constants from perturbation theory in r²SCAN, at Γ in one to three of its cells.", "known_error": "In our tests, mostly on vacancies, H and main-group guests in oxides and nitrides, a site's thermodynamic level in HSE06 moved by 0.05 eV in VASP at the same structures (root mean square), by 0.2 in a cell four times as large, and by 0.2 with 60% more starts, which moved a mean of six sites by 0.1. Most hardly moved, and a few by 1 eV or more. Those starts moved HSE06's vertical levels by 0.4 eV, and formation energies in both HSE06 and r²SCAN by 0.2, apart from two sites in Si₃N₄. Where we compared them, HSE06's gaps of such cells lay from about 1.5 eV under measured ones (SiO₂ and AlN) to about 1 over (Nb₂O₅), so whether a level near an edge is in a real film's gap isn't settled.", "check_against_measurements": "In HSE06, eleven vertical levels in amorphous oxides were 0.9 eV from measured absorption, photoemission and detrapping energies (root mean square), which misses our bar of 0.6, though an absorption also has the attraction that these leave out. The error in a change was 1.2 eV, against 2.1 for predicting none. HSE06's thermodynamic levels in two silicate glasses failed against redox potentials in melts: under 80% of pairs were in order, and changes were worse than predicting none. A melt compensates each charge and these cells don't, and the errors follow the defect's charge, by about 1 eV for each unit.", "warnings": ["Some of these results are doubtful; see the notes after them."], "definitions": "A level is the Fermi level at which two relaxed charges are equal in energy, whatever barrier lies between them. A vertical level keeps the atoms of its first charge, and has no attraction between electron and hole. Each method's edges are its own highest filled and lowest empty levels of the same cell with nothing added. They can be tail states, and they and the film's own traps can lie on the miscoordinated atoms that a fast quench leaves. U is the level at which a charge gains an electron less that at which it loses one. It is given only at sites where every carrier is on or beside the defect, and the spin on the Nb changes in both steps with no bond between anions made or broken, so its mean needn't be the difference of the mean levels. A carrier counts as spread if under about half of it lies in a sphere of 15 atoms' volume. So small a cell can't hold a shallow, hydrogen-like state. A state with no unpaired electron is spin-restricted. Each method has its own state of each charge, which is the lowest that it found, except that one with a spread carrier has to be 0.7 eV lower to count, and one with a carrier trapped elsewhere 0.5 eV. Charges that weren't tried can be lower, as the film itself can trap further carriers. A bond is any contact within 0.45 Å of the covalent radii's sum that no third atom bridges at over 80°. Formation energies have the Fermi level at the method's own valence edge, and exchange atoms with bcc Nb and fcc Al. They leave out what the glass itself gained, where undoing the defect shows a gain. If the Nb held all the change, its formal valence would be the charge plus 3. An atom's spin or share is that in its Voronoi cell.", "charges_tried": ["+2", "+1", "0", "−1"], "site": "1 of 6", "place_angstrom": [4.74, 3.98, 3.48], "bonds_of_the_Al_that_was_there_in_r2scan": "O at 1.79, O at 1.82, O at 1.90, O at 1.94, O at 2.00 Å", "the_host_cells_atoms_by_number_of_bonds_in_r2scan": {"Al": {"4": 12, "5": 13, "6": 3}, "O": {"2": 24, "3": 45, "4": 1}, "Si": {"4": 14}}, "structure_before_relaxing_made_from_the_r2scan_host": {"lattice_angstrom": [[10.888, -0.079, 0.118], [-0.082, 11.377, -0.015], [0.118, -0.008, 10.495]], "positions_angstrom": {"Al1": [5.5, 3.49, 6.56], "Al2": [3.25, 6.73, 4.83], "Al3": [6.66, 0.63, 7.4], "Al4": [4.6, 1.28, 4.13], "Al5": [5.58, 9.27, 8.54], "Al6": [2.95, 8.2, 7.09], "Al7": [7.07, 10.8, 4.66], "Al8": [3.41, 3.93, 8.96], "Al9": [7.32, 7.3, 9.79], "Al10": [5.55, 6.61, 2.05], "Al11": [2.22, 10.09, 4.27], "Al12": [3.29, 8.35, 0.02], "Al13": [9.61, 1.82, 4.29], "Al14": [3.8, 2.05, 1.01], "Al15": [4.62, 9.95, 5.51], "Al16": [9.02, 7.96, 2.28], "Al17": [9.33, 3.24, 0.22], "Al18": [0.73, 3.46, 8.5], "Al19": [0.29, 7.69, 0.63], "Al20": [0.45, 5.85, 3.08], "Al21": [9.62, 0.6, 8.81], "Al22": [5.57, 4.76, 10.39], "Al23": [9.42, -0.14, 6.18], "Al24": [1.47, 1.46, 10.24], "Al25": [2.8, 3.67, 5.83], "Al26": [2.96, 6.21, 1.85], "Al27": [4.69, -0.07, 9.98], "O28": [5.91, 11.35, 5.91], "O29": [1.87, 6.25, 0.49], "O30": [9.1, 10.78, 9.96], "O31": [1.72, 8.86, 0.59], "O32": [4.51, 9.3, 7.14], "O33": [0.99, 4.33, 2.47], "O34": [4.35, 5.15, 2.04], "O35": [3.22, 8.73, 5.03], "O36": [10.42, 9.11, 1.55], "O37": [6.43, 4.31, 2.99], "O38": [10.54, 5.6, 7.31], "O39": [1.7, 6.98, 6.1], "O40": [3.65, 11.17, 4.59], "O41": [5.31, 0.79, 0.88], "O42": [8.51, 4.02, 7.63], "O43": [0.67, 11.32, 0.34], "O44": [1.83, 0.62, 6.98], "O45": [5.75, 11.18, 8.64], "O46": [1.2, 3.31, 6.74], "O47": [8.55, 3.14, 4.03], "O48": [3.86, 3.46, 7.25], "O49": [7.46, 1.96, 1.91], "O50": [10.23, 4.3, 9.44], "O51": [8.65, 0.37, 4.58], "O52": [5.95, 7.41, 8.39], "O53": [0.13, 1.73, 8.78], "O54": [10.65, 5.82, 4.75], "O55": [7.1, 9.13, 9.48], "O56": [8.29, 8.26, 0.65], "O57": [6.04, 5.1, 6.8], "O58": [0.31, 7.16, 9.46], "O59": [4.07, 7.54, 1.37], "O60": [4.59, 5.35, 8.96], "O61": [3.29, 0.87, 10.16], "O62": [10.76, 2.5, 0.82], "O63": [1.71, 10.34, 2.67], "O64": [2.11, 6.65, 3.3], "O65": [5.18, 2.76, 5.01], "O66": [10.33, 6.69, 2.04], "O67": [6.23, 6.29, 0.43], "O68": [0.82, 10.29, 5.3], "O69": [8.49, 6.39, 8.93], "O70": [5.0, 6.9, 3.96], "O71": [6.0, 9.29, 4.45], "O72": [4.32, 2.37, 2.73], "O73": [2.09, 2.12, 1.46], "O74": [2.94, 7.51, 8.95], "O75": [10.37, 10.71, 7.55], "O76": [4.47, 9.56, 9.96], "O77": [8.22, 9.8, 5.94], "O78": [1.95, 5.09, 8.53], "O79": [2.09, 2.92, 9.43], "O80": [8.64, 4.15, 1.52], "O81": [7.24, 10.61, 1.37], "O82": [10.53, 1.4, 5.81], "O83": [4.4, 3.42, 10.45], "O84": [9.08, 8.65, 3.85], "O85": [10.01, 7.87, 6.25], "O86": [4.07, 6.78, 6.61], "O87": [3.51, 4.82, 4.71], "O88": [7.44, 7.35, 5.41], "O89": [6.46, 2.4, 7.64], "O90": [2.37, 2.19, 4.96], "O91": [6.1, 0.36, 3.41], "O92": [8.39, 0.65, 7.43], "O93": [6.95, 4.0, 9.73], "O94": [1.82, 9.41, 7.62], "O95": [7.05, 7.41, 2.75], "O96": [10.97, 1.81, 3.29], "O97": [8.54, 2.11, 9.55], "Si98": [5.19, 6.17, 7.63], "Si99": [6.59, 0.62, 1.87], "Si100": [9.37, 5.23, 8.34], "Si101": [0.11, 6.65, 5.99], "Si102": [1.21, 1.78, 6.04], "Si103": [7.61, 3.11, 8.62], "Si104": [8.76, 8.36, 5.39], "Si105": [0.76, 2.8, 2.06], "Si106": [6.39, 7.7, 4.22], "Si107": [1.0, 10.53, 6.9], "Si108": [7.76, 3.45, 2.67], "Si109": [1.74, 6.44, 9.34], "Si110": [7.97, 9.81, 0.13], "Si111": [0.88, 10.13, 1.33], "Nb112": [4.74, 3.98, 3.48]}}, "gap_in_hse06_ev": 5.77, "gap_in_r2scan_ev": 4.63, "levels": [{"charges": "+2/+1", "above_valence_edge_in_hse06_ev": 1.95, "below_conduction_edge_in_hse06_ev": 3.82, "above_valence_edge_in_r2scan_ev": 1.23}, {"charges": "+1/0", "above_valence_edge_in_hse06_ev": 3.51, "below_conduction_edge_in_hse06_ev": 2.26, "above_valence_edge_in_r2scan_ev": 2.73}, {"charges": "0/−1", "above_valence_edge_in_hse06_ev": 4.77, "below_conduction_edge_in_hse06_ev": 1.01, "above_valence_edge_in_r2scan_ev": 3.88}], "vertical_levels": [{"from_charge": "+2", "to_charge": "+1", "above_valence_edge_in_hse06_ev": 3.41, "below_conduction_edge_in_hse06_ev": 2.37}, {"from_charge": "+1", "to_charge": "+2", "above_valence_edge_in_hse06_ev": 0.47, "below_conduction_edge_in_hse06_ev": 5.3}, {"from_charge": "+1", "to_charge": "0", "above_valence_edge_in_hse06_ev": 4.86, "below_conduction_edge_in_hse06_ev": 0.91}, {"from_charge": "0", "to_charge": "+1", "above_valence_edge_in_hse06_ev": 2.18, "below_conduction_edge_in_hse06_ev": 3.59}, {"from_charge": "0", "to_charge": "−1", "above_valence_edge_in_hse06_ev": 6.62, "below_conduction_edge_in_hse06_ev": -0.85, "notes_on_hse06": ["Here it lies within the conduction band."]}, {"from_charge": "−1", "to_charge": "0", "above_valence_edge_in_hse06_ev": 3.24, "below_conduction_edge_in_hse06_ev": 2.53}], "u_by_charge_in_hse06_ev": {"+1": 1.56, "0": 1.26}, "states_in_hse06": [{"charge": "+2", "unpaired_electrons": 0, "lowest_of_the_charges_tried_at_fermi_levels": "below 1.95 eV", "formation_energy_in_r2scan_ev": -1.32, "correction_included_in_hse06_ev": 1.34, "bonds_of_the_added_Nb": "O at 1.83, O at 1.85, O at 1.95, O at 1.99, O at 2.07 Å", "unpaired_electrons_tried_in_either_method": [0], "starts": {"HSE06": 2, "r²SCAN": 7}, "largest_force_ev_per_angstrom": 0.028, "relaxed_positions_of_atoms_that_moved_over_0.15_angstrom": {"Al4": [4.89, 1.09, 4.39], "Al10": [5.5, 6.77, 1.95], "Al22": [5.64, 4.77, 10.26], "Al25": [2.7, 3.71, 5.97], "O28": [5.9, 11.48, 5.79], "O84": [8.93, 8.73, 3.83], "Si108": [7.87, 3.35, 2.65]}}, {"charge": "+1", "unpaired_electrons": 1, "carriers": "on or beside the defect", "lowest_of_the_charges_tried_at_fermi_levels": "above 1.95 eV and below 3.51 eV", "formation_energy_in_r2scan_ev": -0.09, "correction_included_in_hse06_ev": 0.43, "bonds_of_the_added_Nb": "O at 1.87, O at 1.97, O at 2.04, O at 2.10, O at 2.12 Å", "atoms_with_most_spin": [{"atom": "Nb112", "spin": 0.81}], "unpaired_electrons_tried_in_either_method": [1], "starts": {"HSE06": 2, "r²SCAN": 9}, "largest_force_ev_per_angstrom": 0.014, "relaxed_positions_of_atoms_that_moved_over_0.15_angstrom": {"Al4": [4.77, 1.16, 4.23], "Al10": [5.53, 6.83, 1.9], "Al25": [2.69, 3.7, 5.95], "O34": [4.42, 5.29, 1.87], "O37": [6.52, 4.2, 2.93], "O59": [4.04, 7.7, 1.37], "O87": [3.38, 4.86, 4.81], "Si108": [7.88, 3.34, 2.62]}}, {"charge": "0", "unpaired_electrons": 2, "carriers": "on or beside the defect", "lowest_of_the_charges_tried_at_fermi_levels": "above 3.51 eV and below 4.77 eV", "formation_energy_in_r2scan_ev": 2.64, "bonds_of_the_added_Nb": "O at 1.98, O at 2.02, O at 2.15, O at 2.21, O at 2.22 Å", "atoms_with_most_spin": [{"atom": "Nb112", "spin": 1.58}], "unpaired_electrons_tried_in_either_method": [0, 2], "starts": {"HSE06": 3, "r²SCAN": 11}, "largest_force_ev_per_angstrom": 0.02, "relaxed_positions_of_atoms_that_moved_over_0.15_angstrom": {"Al4": [4.75, 1.17, 4.2], "Al10": [5.57, 6.8, 1.89], "Al25": [2.69, 3.69, 5.97], "O34": [4.45, 5.31, 1.71], "O37": [6.5, 4.3, 2.72], "O59": [4.07, 7.73, 1.4], "O65": [5.19, 2.63, 5.13], "O67": [6.26, 6.4, 0.33], "O72": [4.38, 2.21, 2.78], "O80": [8.78, 4.06, 1.5], "O87": [3.3, 4.91, 4.91]}}, {"charge": "−1", "unpaired_electrons": 3, "carriers": "on or beside the defect", "lowest_of_the_charges_tried_at_fermi_levels": "above 4.77 eV", "formation_energy_in_r2scan_ev": 6.52, "correction_included_in_hse06_ev": 0.09, "bonds_of_the_added_Nb": "O at 2.18, O at 2.20, O at 2.23, O at 2.26, O at 2.28, O at 2.59 Å", "atoms_with_most_spin": [{"atom": "Nb112", "spin": 2.36}], "other_minima": [{"uncorrected_energy_over_this_in_hse06_ev": 0.6, "unpaired_electrons": 1}], "unpaired_electrons_tried_in_either_method": [1, 3], "starts": {"HSE06": 2, "r²SCAN": 21}, "largest_force_ev_per_angstrom": 0.025, "relaxed_positions_of_atoms_that_moved_over_0.15_angstrom": {"Al1": [5.44, 3.48, 6.7], "Al2": [3.13, 6.76, 4.94], "Al4": [4.01, 1.48, 4.39], "Al8": [3.5, 3.92, 9.14], "Al9": [7.29, 7.15, 9.55], "Al10": [5.58, 6.95, 1.86], "Al12": [3.14, 8.4, 0.01], "Al13": [9.51, 1.87, 4.19], "Al14": [4.0, 2.0, 1.18], "Al16": [9.0, 8.11, 2.33], "Al17": [9.62, 2.94, -0.1], "Al19": [-0.17, 7.95, 0.43], "Al20": [0.49, 6.03, 2.99], "Al22": [5.78, 4.59, 10.94], "Al24": [1.73, 1.5, 10.51], "Al25": [2.82, 3.7, 5.98], "Al26": [3.07, 6.35, 1.87], "Al27": [4.81, -0.11, 10.07], "O29": [2.09, 6.23, 0.48], "O30": [9.16, 10.72, 9.81], "O31": [1.51, 8.87, 0.51], "O34": [4.55, 5.42, 1.79], "O36": [10.32, 9.37, 1.67], "O37": [6.44, 3.86, 1.99], "O38": [10.51, 5.5, 7.15], "O41": [5.54, 0.71, 0.88], "O47": [8.39, 3.12, 3.78], "O48": [3.83, 3.47, 7.4], "O49": [7.85, 1.53, 1.82], "O53": [-0.15, 1.95, 8.79], "O54": [10.65, 6.02, 4.64], "O55": [7.15, 8.99, 9.45], "O56": [8.72, 8.18, 0.46], "O59": [4.05, 7.81, 1.42], "O61": [3.44, 0.81, 10.43], "O62": [11.05, 2.49, 0.76], "O65": [4.99, 2.68, 5.26], "O66": [10.33, 6.88, 2.01], "O67": [6.37, 6.39, 0.41], "O69": [8.54, 6.36, 8.73], "O70": [5.09, 6.76, 3.93], "O71": [5.97, 9.18, 4.6], "O72": [4.45, 2.16, 2.87], "O73": [2.25, 2.24, 1.63], "O79": [2.19, 2.74, 9.34], "O80": [8.89, 3.81, 1.21], "O81": [7.36, 10.3, 1.26], "O83": [4.47, 3.37, 10.59], "O87": [3.25, 4.96, 4.92], "O91": [6.3, -0.02, 3.31], "O93": [6.87, 4.12, 9.67], "O95": [7.07, 7.61, 2.71], "O96": [10.95, 1.99, 3.29], "O97": [8.38, 2.02, 9.53], "Si98": [5.07, 6.12, 7.71], "Si99": [6.79, 0.33, 1.85], "Si105": [0.84, 2.93, 2.09], "Si108": [7.88, 3.15, 2.24], "Si110": [8.12, 9.68, -0.02], "Nb112": [4.89, 4.2, 3.56]}}], "notes_on_the_results": {"warnings": ["HSE06 often shares a hole between two O in silica, as at five of our six sites of Al there, where spin resonance finds it on one."]}}